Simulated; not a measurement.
{"what": "The least recoil energy that knocks Ru off a surface, as in sputtering and in the ion step of plasma atomic layer etching", "surface": "bare Ru(10-10)", "kick": "It's given to the Ru atom, along the outward normal.", "series": "Other records change the material, its ending, the modifier, its coverage, the kicked atoms or the angle.", "method": "Born–Oppenheimer molecular dynamics in plane-wave PAW DFT, with r²SCAN in VASP, a cutoff of 400 eV and no dipole correction. It has a shifted 2×2 mesh, Gaussian smearing of 0.2 eV, whose free energy it follows, and the PAW file Ru.", "search": "The kicked atoms are given one common velocity, and the rest start still, at 0 K. Velocity Verlet moves them on VASP's forces, with no thermostat and a time step that keeps each move under about 0.1 Å. As bonds stretch, the electrons are solved again from spin-polarised starts, and a lower state is taken. A trial near the threshold then goes back to about where that state became the lower. The energy that it still gains is added to the outward motion of the kicked atoms and their ligands. A trial ends once the leading atom has turned back, or has come clear, with whatever it carries, by 2.5 Å more than the covalent radii's sum and at least 4 Å, or by 0.8 Å less once it's over the whole slab and pulled by under 0.2 eV/Å. One that does neither in 1.6 ps or 700 steps, or that nears the slab's next image, counts as not leaving. One that is clear counts as leaving if it has energy to spare. That is its kinetic energy along the normal, less the binding that remains and the numerical drift of the total energy, of which a hot molecule, or one with atoms that weren't kicked, is charged only its rise's share. The binding comes from the slab and the fragment calculated apart, each neutral and as it stands. Kicks are tried until one that takes it off and one that doesn't lie within 6%. That assumes that a stronger kick never does less, which can fail where the atom runs into others or can take them with it. Where that seemed likely, a weaker kick was tried too.", "limits": "This is one site and one direction, and counts only the first flight. What leaves is taken to be neutral, and the electrons stay in their lowest state that was found. Their total spin is free to change, which a real flight may be too quick for, and would then cost more. There are no vibrations, which would spread the threshold, and no spin–orbit coupling, which would lower it for a heavy open-shell atom. It isn't the ion energy at which sputtering begins, since an ion passes on only part of its energy, and that has to be turned outwards.", "check_against_measurements": "Three thresholds in r²SCAN were checked against electron-beam damage. A threshold's largest part is the energy to free an atom, which was checked by 24 elements' cohesive energies, without zero-point or spin–orbit terms. In r²SCAN those are a mean of 0.36 eV (6%) off, and the differences between elements 0.51 eV (25%), of which 94% have the right sign. The three thresholds meet the marks that were set beforehand, but those differences miss theirs, of 20%, so a comparison between elemental solids is rough. Ru's own cohesive energy is 6.36 eV, 5.7% under the measured one (Kittel, 2005).", "slab": "Ru₆₄, over 92 Å². The slab was cut from the bulk crystal, with 8 atomic layers. The lowest 2 are held at the bulk's places. Its lattice is r²SCAN+rVV10's, from our DFT code. Its free atoms were relaxed in r²SCAN in VASP, to a largest force of 0.03 eV/Å. The relaxation was local, and in this one cell, so it can miss a reconstruction of the real face.", "threshold_in_r²SCAN": {"eV": 8.65, "between_eV": [8.421, 8.884], "found": "as the middle of those two kicks, to within 2.7%", "the_Ru_leaves_just_above_it_as": "Ru", "ratio_to_the_frozen_removal_energy": 1.06}, "doubts": ["Some of these results are doubtful; see the notes after them."], "the_kicked_atoms": {"about": "In r²SCAN, before the kick. Bonds are judged by distance, up to 1.25 times the covalent radii's sum, but none is counted between a compound's cations, and only one for an H on a non-metal. Bader's charges scatter by about 0.1 e between like atoms.", "kicked_mass_Da": 101.1, "depth_of_the_Ru_under_the_highest_atom_Å": 0.68, "bonds_to_the_rest_Å": {"Ru–Ru": [2.6, 2.6, 2.61, 2.61, 2.62, 2.63, 2.67, 2.67, 2.7, 2.7]}, "Bader_charges_e": {"the_kicked_Ru": -0.02, "mean_of_the_atoms_that_hold_it": {"Ru": -0.01}}, "the_slab's_moment_μB": 8.35}, "frozen_removal_energy": {"about": "The energy to take the kicked atoms far away with every atom frozen, theirs and the slab's, as single points on the r²SCAN structure. The slab and the free atoms are each neutral, and each the lowest that a few starting spins led to. The other methods start from r²SCAN's electronic states, and only rVV10 has long-range dispersion. Nothing relaxes, so it's more than a desorption energy.", "eV": {"r²SCAN": 8.18, "r²SCAN+rVV10": 8.62, "PBEsol": 9.93, "RPBE": 7.5}, "the_methods": "agree that it costs energy", "spread_eV": 2.43, "spread_%_of_r²SCAN's": 29.7, "moments_in_r²SCAN_μB": {"free Ru": 4, "the slab that is left": 5.85}, "note": "The slab that is left has 0.0 μB in PBEsol and 0.0 μB in RPBE."}, "trials_in_r²SCAN": [{"kick_eV": 8.421, "outcome": "the Ru turned back", "after_fs": 467, "steps_calculated": 99, "highest_rise_Å": 4.99, "drift_of_the_total_energy_%_of_the_kick": -0.8}, {"kick_eV": 8.884, "outcome": "Ru leaves", "after_fs": 247, "steps_calculated": 64, "highest_rise_Å": 5.26, "kinetic_energy_along_the_normal_eV": 0.44, "binding_that_remains_eV": 0.15, "spare_eV": 0.3, "drift_of_the_total_energy_%_of_the_kick": -0.1}, {"kick_eV": 11.75, "outcome": "Ru leaves", "after_fs": 150, "steps_calculated": 59, "highest_rise_Å": 5.24, "kinetic_energy_along_the_normal_eV": 3.47, "binding_that_remains_eV": 0.18, "spare_eV": 3.28, "drift_of_the_total_energy_%_of_the_kick": 0.1}], "the_slowest_flight_that_left": {"about": "In r²SCAN, after the kick of 8.884 eV. The rise, the kinetic energy and the pull are along the normal, for the centre of mass of the kicked atoms with any ligands that hung on them, less any that have broken away. Their moment is that within the PAW spheres, which hold only part of it.", "columns": ["fs", "rise_Å", "kinetic_energy_eV", "the_cell's_potential_energy_eV", "pull_back_eV_per_Å", "moment_μB"], "rows": [[14.19, 0.57, 7.85, 1.0, 2.31, 0.8], [26.07, 1.02, 7.17, 1.63, 0.74, 1.92], [40.78, 1.56, 6.88, 1.87, 0.85, 2.22], [53.41, 2.01, 6.2, 2.53, 2.21, 2.5], [69.92, 2.54, 4.73, 3.93, 3.07, 2.78], [89.43, 3.07, 3.13, 5.46, 2.84, 2.91], [109.38, 3.51, 2.1, 6.49, 2.01, 3.0], [139.52, 4.04, 1.24, 7.49, 1.28, 3.09], [175.38, 4.52, 0.75, 7.94, 0.74, 3.17], [223.38, 5.03, 0.49, 8.06, 0.29, 3.24]], "hardest_pull_eV_per_Å": 3.09, "at_a_rise_of_Å": 2.63, "as_Ru_comes_clear": {"angle_from_the_normal_deg": 1, "kinetic_energy_of_its_sideways_motion_eV": 0.0, "kinetic_energy_of_the_slab_eV": 0.34, "largest_move_of_an_atom_of_the_slab_Å": 0.12}}, "least_energy_of_a_particle_that_could_give_the_kick": {"about": "By the kinematics of one elastic head-on collision, from the r²SCAN threshold. They hold only for one direct hit from behind the atom, as by an electron that has crossed a thin foil, and aren't thresholds for a plasma's ions.", "an_ion_eV": {"He": 59.0, "Ne": 15.6, "Ar": 10.7, "Kr": 8.73, "Xe": 8.8}, "an_electron_keV": 307.0}, "tests_of_the_method": {"The frozen removal energy in r²SCAN on a shifted 3×4 mesh": {"eV": 8.17, "difference_eV": -0.01, "difference_%": -0.1}}, "structure": {"about": "In Å, with atoms counted from 0.", "cell": [[10.788, 0.0, 0.0], [0.0, 8.504, 0.0], [0.0, 0.0, 21.6]], "symbols": ["Ru", "Ru", "Ru", "Ru", "Ru", "Ru", "Ru", "Ru", "Ru", "Ru", "Ru", "Ru", "Ru", "Ru", "Ru", "Ru", "Ru", "Ru", "Ru", "Ru", "Ru", "Ru", "Ru", "Ru", "Ru", "Ru", "Ru", "Ru", "Ru", "Ru", "Ru", "Ru", "Ru", "Ru", "Ru", "Ru", "Ru", "Ru", "Ru", "Ru", "Ru", "Ru", "Ru", "Ru", "Ru", "Ru", "Ru", "Ru", "Ru", "Ru", "Ru", "Ru", "Ru", "Ru", "Ru", "Ru", "Ru", "Ru", "Ru", "Ru", "Ru", "Ru", "Ru", "Ru"], "positions": [[2.697, 1.063, 2.0], [2.697, 5.315, 2.0], [5.394, 1.063, 2.0], [5.394, 5.315, 2.0], [8.091, 1.063, 2.0], [8.091, 5.315, 2.0], [0.0, 1.063, 2.0], [0.0, 5.315, 2.0], [4.045, 3.189, 2.779], [4.045, 7.441, 2.779], [6.742, 3.189, 2.779], [6.742, 7.441, 2.779], [9.44, 3.189, 2.779], [9.44, 7.441, 2.779], [1.348, 3.189, 2.779], [1.348, 7.441, 2.779], [4.046, 1.062, 4.275], [4.046, 5.314, 4.275], [6.743, 1.062, 4.275], [6.742, 5.314, 4.275], [9.44, 1.062, 4.275], [9.439, 5.314, 4.275], [1.348, 1.062, 4.275], [1.348, 5.314, 4.275], [5.394, 3.187, 5.054], [5.394, 7.439, 5.054], [8.091, 3.192, 5.052], [8.091, 7.443, 5.052], [0.0, 3.188, 5.054], [0.0, 7.439, 5.054], [2.697, 3.192, 5.052], [2.697, 7.443, 5.052], [5.394, 1.064, 6.673], [5.394, 5.316, 6.673], [8.091, 1.066, 6.671], [8.091, 5.317, 6.672], [0.0, 1.064, 6.673], [0.0, 5.316, 6.672], [2.697, 1.066, 6.671], [2.697, 5.317, 6.671], [6.743, 3.191, 7.436], [6.743, 7.443, 7.436], [9.439, 3.191, 7.436], [9.439, 7.443, 7.436], [1.349, 3.191, 7.436], [1.349, 7.443, 7.436], [4.045, 3.191, 7.436], [4.045, 7.442, 7.436], [6.742, 1.068, 8.981], [6.742, 5.32, 8.981], [9.44, 1.068, 8.981], [9.44, 5.32, 8.981], [1.348, 1.068, 8.981], [1.348, 5.32, 8.981], [4.046, 1.068, 8.981], [4.046, 5.32, 8.981], [8.091, 3.198, 9.663], [8.091, 7.45, 9.663], [0.0, 3.191, 9.665], [0.0, 7.443, 9.664], [2.697, 3.2, 9.663], [2.697, 7.451, 9.663], [5.394, 3.19, 9.664], [5.394, 7.442, 9.664]], "held_atoms": [0, 1, 2, 3, 4, 5, 6, 7, 8, 9, 10, 11, 12, 13, 14, 15], "kicked_atoms": [48], "direction_of_the_kick": [0, 0, 1], "moves_of_over_0.2_Å_by_the_end_of_the_trial_at_8.884_eV": {"Ru 48": [0.0, 0.01, 5.26]}}, "notes_on_the_results": {"doubts": ["r²SCAN gives this metal's slab magnetic moments, which the real one probably lacks."]}, "run_times": ["r²SCAN relaxation in VASP (64 atoms): 2,060 s on 32 vCPUs (AMD EPYC).", "single point in VASP (r²SCAN), 6 runs (63 to 64 atoms): 462 to 7,579 s each on 32 vCPUs (AMD EPYC, Intel Xeon).", "single points of a free atom or molecule in VASP, in several spin states (r²SCAN) (1 atoms): 631 s on 16 vCPUs (AMD EPYC).", "a leg of a r²SCAN trajectory in VASP, 14 runs (64 atoms): 2,154 to 9,082 s each on 32 vCPUs (AMD EPYC, Intel Xeon).", "single points in VASP (r²SCAN, r²SCAN+rVV10, PBEsol, RPBE), 2 runs (63 to 64 atoms): 1,051 to 1,097 s each on 32 vCPUs (AMD EPYC).", "single points of a free atom or molecule in VASP, in several spin states (r²SCAN, r²SCAN+rVV10, PBEsol, RPBE) (1 atoms): 620 s on 16 vCPUs (AMD EPYC).", "r²SCAN single point in VASP, with Bader's charges by critic2 (64 atoms): 716 s on 32 vCPUs (AMD EPYC)."]}